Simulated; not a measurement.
{"series": "The ions of B(OiPr)X2, in the gas", "what_changes": "the ligand X", "about": "These values are gathered from the members' own records, and the series may have further members that aren't given here. A pair of members is compared in the methods that have both. The methods disagree on it if two put it in opposite orders, each by more than any stated margin, and it's otherwise too close to tell if one is within that margin. Signs are counted likewise. A percentage is null where the mean size is within the margin. Agreement between methods doesn't show that they're right.", "quantities": [{"quantity": "the vertical ionisation energy, in eV", "methods_and_checks": ["Single points in PySCF, in a triple-zeta basis with diffuse functions (quadruple zeta for CCSD(T)), on ωB97X-D3(BJ) structures, with a shared spin–orbit shift and, unless the value is vertical, zero-point energy. A member may never have been made. The check that follows covers only the members that are marked as within it. On 58 measured vertical ionisation energies of main-group molecules (all closed-shell, and mostly halides, hydrides and organics), ωB97M-V is off by a mean of 0.14 eV (1.3%), which passes the limit of 3% that was set beforehand, as do its trends."], "members": [{"member": "BH2(OiPr) (X = H)", "ωB97M-V": 11.0, "PBE0-D3(BJ)": 10.75, "r²SCAN-D4": 10.5, "B2GP-PLYP-D3(BJ)": 11.16, "CCSD(T)": 11.24}, {"member": "BMe2(OiPr) (X = Me)", "ωB97M-V": 10.16, "PBE0-D3(BJ)": 9.87, "r²SCAN-D4": 9.61, "B2GP-PLYP-D3(BJ)": 10.12, "CCSD(T)": 10.34}, {"member": "BCl2(OiPr) (X = Cl)", "ωB97M-V": 11.15, "PBE0-D3(BJ)": 10.73, "r²SCAN-D4": 10.38, "B2GP-PLYP-D3(BJ)": 11.25, "CCSD(T)": 11.35}], "agreement": {"margin": 0.05, "all methods": {"on_each_member's_sign": {"agree": 3, "disagree": 0}, "on_each_pair's_order": {"agree": 2, "disagree": 1}}, "PBE0-D3(BJ) against ωB97M-V": {"on_each_member's_sign": {"agree": 3, "disagree": 0}, "on_each_pair's_order": {"agree": 2, "disagree": 0, "too_close_to_tell": 1}, "mean_difference": -0.32, "mean_absolute_difference_as_percent_of_the_mean_size": 3.0, "mean_absolute_difference_in_changes_between_members_as_percent_of_their_mean_size": 17.2}, "r²SCAN-D4 against ωB97M-V": {"on_each_member's_sign": {"agree": 3, "disagree": 0}, "on_each_pair's_order": {"agree": 2, "disagree": 1}, "mean_difference": -0.607, "mean_absolute_difference_as_percent_of_the_mean_size": 5.6, "mean_absolute_difference_in_changes_between_members_as_percent_of_their_mean_size": 27.3}, "B2GP-PLYP-D3(BJ) against ωB97M-V": {"on_each_member's_sign": {"agree": 3, "disagree": 0}, "on_each_pair's_order": {"agree": 3, "disagree": 0}, "mean_difference": 0.0733, "mean_absolute_difference_as_percent_of_the_mean_size": 0.9, "mean_absolute_difference_in_changes_between_members_as_percent_of_their_mean_size": 20.2}, "CCSD(T) against ωB97M-V": {"on_each_member's_sign": {"agree": 3, "disagree": 0}, "on_each_pair's_order": {"agree": 3, "disagree": 0}, "mean_difference": 0.207, "mean_absolute_difference_as_percent_of_the_mean_size": 1.9, "mean_absolute_difference_in_changes_between_members_as_percent_of_their_mean_size": 6.1}}}, {"quantity": "the adiabatic ionisation energy, in eV", "methods_and_checks": ["Single points in PySCF, in a triple-zeta basis with diffuse functions (quadruple zeta for CCSD(T)), on ωB97X-D3(BJ) structures, with a shared spin–orbit shift and, unless the value is vertical, zero-point energy. A member may never have been made. Each ion has the lowest form that any start reached. Other isomers weren't searched for, and may lie lower. The check that follows covers only the members that are marked as within it. On 34 measured adiabatic ionisation energies of main-group molecules (mostly small hydrides, halides and alkyls, and none of Ga, In, Sn or Zn), ωB97M-V is off by a mean of 0.16 eV (1.6%), which passes the limit of 3% that was set beforehand, as do its trends."], "members": [{"member": "BH2(OiPr) (X = H)", "ωB97M-V": 9.96, "PBE0-D3(BJ)": 9.74, "r²SCAN-D4": 9.54, "B2GP-PLYP-D3(BJ)": 10.04, "CCSD(T)": 10.18}, {"member": "BMe2(OiPr) (X = Me)", "ωB97M-V": 9.36, "PBE0-D3(BJ)": 9.17, "r²SCAN-D4": 8.99, "B2GP-PLYP-D3(BJ)": 9.32, "CCSD(T)": 9.49}, {"member": "BCl2(OiPr) (X = Cl)", "ωB97M-V": 10.37, "PBE0-D3(BJ)": 10.21, "r²SCAN-D4": 10.04, "B2GP-PLYP-D3(BJ)": 10.39, "CCSD(T)": 10.54}], "agreement": {"margin": 0.05, "all methods": {"on_each_member's_sign": {"agree": 3, "disagree": 0}, "on_each_pair's_order": {"agree": 3, "disagree": 0}}, "PBE0-D3(BJ) against ωB97M-V": {"on_each_member's_sign": {"agree": 3, "disagree": 0}, "on_each_pair's_order": {"agree": 3, "disagree": 0}, "mean_difference": -0.19, "mean_absolute_difference_as_percent_of_the_mean_size": 1.9, "mean_absolute_difference_in_changes_between_members_as_percent_of_their_mean_size": 5.9}, "r²SCAN-D4 against ωB97M-V": {"on_each_member's_sign": {"agree": 3, "disagree": 0}, "on_each_pair's_order": {"agree": 3, "disagree": 0}, "mean_difference": -0.373, "mean_absolute_difference_as_percent_of_the_mean_size": 3.8, "mean_absolute_difference_in_changes_between_members_as_percent_of_their_mean_size": 8.9}, "B2GP-PLYP-D3(BJ) against ωB97M-V": {"on_each_member's_sign": {"agree": 3, "disagree": 0}, "on_each_pair's_order": {"agree": 3, "disagree": 0}, "mean_difference": 0.02, "mean_absolute_difference_as_percent_of_the_mean_size": 0.5, "mean_absolute_difference_in_changes_between_members_as_percent_of_their_mean_size": 11.9}, "CCSD(T) against ωB97M-V": {"on_each_member's_sign": {"agree": 3, "disagree": 0}, "on_each_pair's_order": {"agree": 3, "disagree": 0}, "mean_difference": 0.173, "mean_absolute_difference_as_percent_of_the_mean_size": 1.8, "mean_absolute_difference_in_changes_between_members_as_percent_of_their_mean_size": 8.9}}}, {"quantity": "the peak of the total cross section for ionisation by electrons, in Å²", "methods_and_checks": ["The binary-encounter-Bethe (BEB) model, on PySCF's Hartree–Fock orbitals with its threshold moved to DFT's ionisation energy, or on G₀W₀'s levels from ωB97X-D3(BJ). Both have core potentials beyond Ne. On 13 measured peak cross sections of main-group molecules (etchants, CO2 and halides of Si, Ga, Ge and Sn), BEB on Hartree–Fock's levels is off by a mean of 1.54 Å² (20.6%), and it misses the limits that were set beforehand (20% in values, 50% in their differences, and 85% of those with the right sign). On those 13, BEB on G₀W₀'s levels is off by 22.7%, and misses the limits too. On 7 more (alcohols, oxides of nitrogen and C2H2), which are too few to judge, the two are off by 12.5% and 20.6%, or 16.1% and 19.5% with a rough value for SiMe4."], "members": [{"member": "BH2(OiPr) (X = H)", "BEB on Hartree–Fock's levels": 11.5, "BEB on G₀W₀'s levels": 12.6}, {"member": "BMe2(OiPr) (X = Me)", "BEB on Hartree–Fock's levels": 16.7, "BEB on G₀W₀'s levels": 18.6}, {"member": "BCl2(OiPr) (X = Cl)", "BEB on Hartree–Fock's levels": 16.3, "BEB on G₀W₀'s levels": 18.2}], "agreement": {"BEB on G₀W₀'s levels against BEB on Hartree–Fock's levels": {"on_each_member's_sign": {"agree": 3, "disagree": 0}, "on_each_pair's_order": {"agree": 3, "disagree": 0}, "mean_difference": 1.63, "mean_absolute_difference_as_percent_of_the_mean_size": 11.0, "mean_absolute_difference_in_changes_between_members_as_percent_of_their_mean_size": 15.4}}}, {"quantity": "the mean static electronic polarisability, in Å³", "methods_and_checks": ["ωB97M-V without its VV10 term, in PySCF, with all electrons in x2c-TZVPPall and diffuse functions. The polarisability is the electronic part alone, from the dipole in small static fields. The check that follows covers only the members that are marked as within it. On 16 measured polarisabilities (of hydrides, halides, three metallocenes and OsO4), ωB97M-V is off by a mean of 0.31 Å³ (3.6%), which passes the limit of 6% that was set beforehand, as do its trends."], "members": [{"member": "BH2(OiPr) (X = H)", "ωB97M-V": 8.76}, {"member": "BMe2(OiPr) (X = Me)", "ωB97M-V": 12.3}, {"member": "BCl2(OiPr) (X = Cl)", "ωB97M-V": 12.5}]}]}